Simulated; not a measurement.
{"formula": "Li2AgNpO6", "space_group": "C2/m", "property": "band gap", "method": {"name": "HSE06, without phonons or spin–orbit coupling, but for the values that name the coupling", "program": "dft", "known_error": "In our three tests on gaps that end in an empty f level, HSE06 without spin–orbit coupling lay 0 to 1.1 eV above the measured optical gap."}, "notes": ["The change that spin–orbit coupling makes to the gap is from HSE06 made self-consistent with it.", "Coordinates of k are in the reciprocal axes of the conventional cell."], "caution": "Some of these results are doubtful; see the notes after them.", "structure": {"cell": {"a": 9.939, "b": 5.503, "c": 4.961, "beta": 113.62}, "sites": [["Li", "4i", 0.2574, 0, 0.8629], ["Ag", "2a", 0, 0, 0], ["Np", "2d", 0, 0.5, 0.5], ["O", "4i", 0.3264, 0, 0.5428], ["O", "8j", 0.0969, 0.2418, 0.8401]], "relaxed_in": "r²SCAN", "starting_structure": "a calculated one from the Alexandria database"}, "values": {"band_gap_eV": 1.7, "gap_type": "indirect", "valence_top_at": "zone-boundary point k = (0.5, 0.5, 0)", "conduction_bottom_at": "zone-boundary point k = (1, 0, −0.5)", "least_direct_gap_eV": 1.91, "least_direct_gap_at": "zone-boundary point k = (1, 0, −0.5)", "band_gap_with_spin_orbit_eV": 1.7, "least_direct_gap_with_spin_orbit_eV": 1.87}, "ground_state": {"method": "r²SCAN", "program": "dft", "energy_above_hull_meV_per_atom": 72, "band_gap_eV": 0.51, "band_gap_with_spin_orbit_eV": 0.46, "magnetic_order": "none"}, "notes_on_the_results": {"notes": ["The coupling changes the ground state's gap by at most a third, and on average narrows its direct gaps by under a third of the least one, so the bands are taken not to be inverted by it."]}, "run_times": {"this_property": ["HSE06 single point with band energies (10 atoms, 135 k-points, bands at 5 k-points): 2.4 min on 16 vCPUs (Intel Xeon).", "HSE06+SOC single point with band energies (10 atoms, 135 k-points, bands at 3 k-points): 11 min on 16 vCPUs (Intel Xeon).", "Together these used 3.6 vCPU-hours."]}}